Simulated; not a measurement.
{"property": "core-level binding energies and their shifts (XPS)", "surface": "Si(100)-(2×1), with one Cl on each dimer atom", "species": "GaMe3 (trimethylgallium), after a reaction on the surface. It is split into C2H6ClGa (with Cl from the slab, with no bond to the surface) and CH3 (bonded to the surface's Si). Within the adsorbate 1 Ga–C bond opened. Within the slab 1 Si–Cl bond opened.", "structure_from": "r²SCAN+rVV10 in our DFT code relaxed it, after a search with a learned potential. That search was for the whole adsorbate and met this product on the way, so other products may lie lower, and the barrier to it wasn't calculated. In that functional it lies at -1.19 eV from the clean slab and the free adsorbate.", "series": ["Core levels of the products of the adsorption of compounds of Ga on Si(100)-(2×1), with one Cl on each dimer atom, changing the ligands", "Core levels of the products of the adsorption of the compounds MMe3 on Si(100)-(2×1), with one Cl on each dimer atom, changing the central atom M", "Core levels of the products of the adsorption of GaMe3 on the Cl-ended (100) faces of Si and Ge, changing the share of Ge", "Core levels of the products of the adsorption of GaMe3 on Si(100), changing how the surface is ended"], "slab": "The slab was cut from the bulk crystal, with 7 atomic layers and an H-capped back. The lowest 2 layers and their H are held. Here its cell has 56 Si, 25 H, 8 Cl, Ga and 3 C in all, on 1.18 nm², which makes 0.85 of the added species per nm².", "definition": "A binding energy is the energy that takes one electron out of that atom's core shell, with the other electrons relaxed and the nuclei held, as in the main line of an X-ray photoelectron spectrum (XPS). It counts from the clean face's vacuum level, with the substrate's own lines held where they are on the clean face, as spectra are aligned in practice. A measured spectrum counts from the sample's Fermi level, and so lies several eV lower, so it's the distances between the lines here, the substrate's included, that compare with one. A shift is this line less the other, so that a positive one is a higher binding energy. Its initial-state part is the change in the depth of the shell's Kohn–Sham level without a hole, and its final-state part is the rest, which is negative where the hole is better screened. Satellites, multiplets and vibrations are left out.", "method": "Plane-wave PAW DFT in VASP 6.6.1, in r²SCAN, HSE06 and PBEsol, all on that one structure, with a cutoff of 450 eV, real-space projectors, Gaussian smearing of 0.05 eV, a shifted 2×2 mesh, and the Coulomb kernel cut off across the vacuum. The PAW files are Si_GW, H, Cl_GW, Ga_d and C. Each energy is the difference of two self-consistent total energies, with and without the hole (ΔSCF). The hole is spherical and has no spin, and the rest of the core is frozen. The runs have no spin. The electron leaves the slab. Our own classical correction turns the thin slab, with a hole in every cell, into a thick solid with one hole. It treats the hole as a charge in a layered dielectric (after Komsa and Pasquarello, Phys. Rev. Lett. 110, 095505, 2013), whose permittivity is the slab's own answer to a field in r²SCAN. With a hole the bands' fillings are held, with few or no empty bands, so VASP's warnings of too few bands and of their order are expected. The energy is minimised until a step gains under 3 meV, or for at most 16 steps (twice, if those still gain over 30), in PBEsol from the ground state's orbitals, and then in each other functional from the last one's. That aims at the state which grows out of the ground state, though where the hole pulls an empty level down, electrons can drift into it. HSE06 took one point of that mesh, plus r²SCAN's change from there to the whole mesh. Charges are Bader's, from critic2, and count the hole's own. They're only a rough guide to a shift, since a hole makes its atom's basin swell, and the border between two atoms of one element moves easily. So a species' gain of Bader electrons overstates what the hole draws from the slab, most of all where its atom is bonded to the surface. A bond here is a distance within about 0.4 Å of the sum of two covalent radii.", "scale": "The calculation gives only differences, so each functional is made to match one measured line of each element, which no shift depends on: Ga 2p3/2 at 1116.4 eV from the Fermi level in gallium (as given by the X-Ray Data Booklet), with HSE06 made to match r²SCAN on GaMe3 gas instead; C 1s at 290.84 eV in CH4 gas (as given by Wang and Chong, 2025); Si 2p3/2 at 107.1 eV in SiH4 gas (our estimate from the 107.3 eV that Ozaki et al., 2016 give for Si 2p, which we take for the doublet's centre); Cl 2p3/2 at 207.39 eV in HCl gas (as given by Beach, 1985). ", "known_errors": "Our lab check was on bare and ended faces of Si, Ge, diamond and SiC, small organic molecules on Si and Ge, and bare III–V faces. r²SCAN missed 31 measured shifts between two lines of one element in one sample by 0.12 eV on average, or 25% of their mean size (HSE06 by 0.12 eV and PBEsol by 0.14 eV), and by 0.6 at most, and had the right sign in 24 of the 25 of 0.2 eV or more. It missed 6 distances between lines of unlike elements by 0.17 eV on average, or 0.06% (HSE06 by 0.16 eV and PBEsol by 0.24 eV), and by 0.3 at most. In a change of those from one species or surface to another it missed by 0.23 eV, or 25% of the changes' mean size. That met our own marks. It had no case like this one, with such a species on this sort of substrate, so these values' errors may be larger. The scale of Ga is set in a metallic crystal, and carries over to other materials less well. On such scales r²SCAN's binding energies of gases were off from measurements by -0.1 to +0.1 eV for Sn, -1.2 to -0.3 eV for Ti, -1.1 to -0.3 eV for Cr, +0.3 to +0.4 eV for Fe and +0.2 to +0.9 eV for Co (at most 0.3%), and no other element was tested. A distance between such a line and another element's has that error too, and shifts between like compounds should be surer. On the molecules by which we chose the PAW files, r²SCAN's shifts differed on average from those of all-electron PySCF, whose whole core relaxes, by 0.04 eV for Ga (2%; 4 molecules; 0.29 eV in the final-state part alone), 0.05 eV for C (1%; 10 molecules; 0.03 eV in the final-state part alone), 0.18 eV for Si (7%; 6 molecules; 0.11 eV in the final-state part alone) and 0.09 eV for Cl (3%; 7 molecules; 0.03 eV in the final-state part alone). In tests on a few insulators and semiconductors, a line moved by 0.03 eV on average and 0.16 at most with the holes twice as far apart, at the same coverage (21 holes, in PBEsol); by 0.03 eV on average and 0.10 at most with a thicker slab (9 holes, in PBEsol); by 0.01 eV on average and 0.08 at most with a finer k-mesh (15 holes, in PBEsol); by 0.03 eV on average and 0.13 at most with a cutoff of 600 eV and exact projectors (9 holes, in r²SCAN). No shift of a surface species from a free molecule was checked against measurements, and such a one also has the error of the face's vacuum level. The lines are for this coverage, and include the field of the species in the other cells. In three PBEsol tests outside metals, a quarter of the coverage moved a line by 0.14 to 0.37 eV, or 14 to 27% of the species' change to the vacuum level. A line also depends on its structure: bonds 0.02 Å shorter moved one molecule's Hf 4f by 0.22 eV.", "substrate": {"about": "Its own lines are of a hole on one atom near the clean slab's middle, which is only 6 Å under its outermost atoms, moved by their initial-state shifts to the mean of that element's atoms there.", "binding_energy_eV": {"Si 2p3/2": {"r²SCAN": 104.93, "HSE06": 105.07, "PBEsol": 105.01}}, "standard_deviation_of_those_atoms'_levels_in_r²SCAN_eV": {"Si": 0.14}, "electronic_permittivity_in_the_slab's_middle_in_r²SCAN": 11.4, "change_of_the_vacuum_level_from_the_clean_face's_in_r²SCAN_eV": -0.25}, "lines": [{"line": "Ga 2p3/2", "atom": "Ga1", "which_is": "Ga in C2H6Ga, bonded to 2 C, and to Cl of the surface", "atoms_like_it_with_itself": 1, "bond_lengths_ang": {"C": [1.94, 1.94], "surface Cl": [2.18]}, "height_over_the_clean_face's_outermost_heavy_atom_ang": 2.8, "binding_energy_eV": {"r²SCAN": 1123.19, "HSE06": 1123.25, "PBEsol": 1123.01}, "shifts": [{"from": "free GaMe3's Ga bonded to 3 C", "eV": {"r²SCAN": 0.04, "HSE06": 0.09, "PBEsol": -0.07}, "initial-state_part_in_r²SCAN_eV": 1.16, "final-state_part_in_r²SCAN_eV": -1.12}], "in_r²SCAN": {"bader_charge_without_and_with_the_hole_e": [1.32, 1.59], "species'_gain_of_bader_electrons_with_the_hole": 0.3, "correction_for_the_hole's_images_already_included_eV": 3.44}}, {"line": "C 1s", "atom": "C2", "which_is": "C in CH3, bonded to 3 H, and to Si of the surface", "atoms_like_it_with_itself": 1, "bond_lengths_ang": {"H": [1.09, 1.09, 1.09], "surface Si": [1.88]}, "height_over_the_clean_face's_outermost_heavy_atom_ang": -0.1, "binding_energy_eV": {"r²SCAN": 289.32, "HSE06": 289.38, "PBEsol": 289.28}, "shifts": [{"from": "free GaMe3's C bonded to 3 H and Ga", "eV": {"r²SCAN": -0.26, "HSE06": -0.22, "PBEsol": -0.39}, "initial-state_part_in_r²SCAN_eV": 1.65, "final-state_part_in_r²SCAN_eV": -1.91}], "in_r²SCAN": {"bader_charge_without_and_with_the_hole_e": [-0.79, -1.48], "species'_gain_of_bader_electrons_with_the_hole": 0.31, "correction_for_the_hole's_images_already_included_eV": 2.86}}, {"line": "C 1s", "atom": "C3", "which_is": "C in C2H6Ga, bonded to 3 H and Ga", "atoms_like_it_with_itself": 2, "bond_lengths_ang": {"H": [1.09, 1.09, 1.09], "Ga": [1.94]}, "height_over_the_clean_face's_outermost_heavy_atom_ang": 2.7, "binding_energy_eV": {"r²SCAN": 289.2, "HSE06": 289.23, "PBEsol": 289.24}, "shifts": [{"from": "free GaMe3's C bonded to 3 H and Ga", "eV": {"r²SCAN": -0.38, "HSE06": -0.36, "PBEsol": -0.44}, "initial-state_part_in_r²SCAN_eV": 0.83, "final-state_part_in_r²SCAN_eV": -1.21}], "in_r²SCAN": {"bader_charge_without_and_with_the_hole_e": [-0.38, -1.23], "species'_gain_of_bader_electrons_with_the_hole": 0.18, "correction_for_the_hole's_images_already_included_eV": 3.44}}, {"line": "Si 2p3/2", "atom": "Si4", "which_is": "surface Si bonded to 3 Si, and to C of the species", "atoms_like_it_with_itself": 1, "bond_lengths_ang": {"Si": [2.36, 2.36, 2.41], "species C": [1.88]}, "height_over_the_clean_face's_outermost_heavy_atom_ang": -1.9, "binding_energy_eV": {"r²SCAN": 105.1, "HSE06": 105.24, "PBEsol": 105.15}, "shifts": [{"from": "the substrate's own line", "eV": {"r²SCAN": 0.18, "HSE06": 0.17, "PBEsol": 0.14}, "initial-state_part_in_r²SCAN_eV": -0.04, "final-state_part_in_r²SCAN_eV": 0.22}], "in_r²SCAN": {"bader_charge_without_and_with_the_hole_e": [0.9, -0.65], "correction_for_the_hole's_images_already_included_eV": 2.61}}, {"line": "Cl 2p3/2", "atom": "Cl5", "which_is": "surface Cl bonded to Ga of the species", "atoms_like_it_with_itself": 1, "bond_lengths_ang": {"species Ga": [2.18]}, "height_over_the_clean_face's_outermost_heavy_atom_ang": 2.6, "binding_energy_eV": {"r²SCAN": 203.82, "HSE06": 203.82, "PBEsol": 203.84}, "in_r²SCAN": {"bader_charge_without_and_with_the_hole_e": [-0.63, 0.1], "correction_for_the_hole's_images_already_included_eV": 3.42}}], "agreement_of_the_functionals": {"shifts_whose_sign_they_agree_on": 3, "shifts_whose_sign_they_disagree_on": 0, "other_shifts_within_0.1_eV_of_zero_in_one_or_more": 1, "their_mean_span": "0.11 eV, or 52% of the shifts' mean size"}, "clean_face's_top_atoms'_binding_energies_in_r²SCAN_eV": ["Cl bonded to Si, 0.0 Å deep: 204.56", "Si bonded to Cl and 3 Si, 1.9 Å deep: 105.80", "Si bonded to 4 Si, 3.2 Å deep: 104.85"], "structure": {"about": "In Å, with z along the outward normal. The atoms with lines are numbered, and the rest of the species and the slab's nearest atoms follow.", "cell_ang": [[10.872, 0.0, 0.0], [0.0, 10.872, 0.0], [0.0, 0.0, 26.0]], "atoms": ["Ga1 0.00 0.00 0.00", "C2 0.45 -0.54 -2.95", "C3 -1.86 -0.53 -0.11", "Si4 0.86 -0.96 -4.73", "Cl5 0.28 2.15 -0.27", "C 1.65 -0.94 0.41", "H 2.49 -0.47 -0.10", "H 1.59 -1.99 0.13", "H 1.84 -0.88 1.49", "H -1.99 -1.61 0.04", "H -2.27 -0.26 -1.08", "H -2.44 0.00 0.65", "H 1.36 -0.19 -2.45", "H 0.08 -1.44 -2.45", "H -0.31 0.24 -2.90", "Si 1.79 0.81 -5.99", "Si -0.91 -1.88 -5.99", "Si 2.56 -2.67 -4.78", "Cl -2.34 2.27 -2.84", "Cl 3.05 2.21 -2.84", "Cl -2.33 -3.16 -2.84", "Cl 5.79 -0.45 -2.83", "Cl 3.06 -3.15 -2.83", "Si 0.37 -3.19 -7.47", "Si 3.09 -0.47 -7.47"]}, "run_times": ["the ground state of a slab in VASP, in PBEsol and then r²SCAN, with its answer to a field (93 atoms): 434 s on 16 vCPUs (AMD EPYC).", "the ground state of a slab in VASP, in PBEsol and then r²SCAN and then HSE06 (93 atoms): 661 s on 16 vCPUs (AMD EPYC).", "a core hole of a slab in VASP, in PBEsol and then r²SCAN, 5 runs (93 atoms): 217 to 410 s each on 16 vCPUs (AMD EPYC, Intel Xeon).", "a core hole of a slab in VASP, in PBEsol and then r²SCAN and then HSE06, 5 runs (93 atoms): 408 to 505 s each on 16 vCPUs (AMD EPYC)."]}